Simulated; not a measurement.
{"formula": "C4H14MnN8O6", "space_group": "P-1", "property": "surface energy and band edges", "of": {"face": "(0 1 0)", "termination": "O (out of HO), with H (out of HO) at 0.42 Å and H at 0.76 Å beneath it as cut"}, "method": {"name": "r²SCAN+rVV10 on a slab, with HSE06 for the band edges that are marked so", "program": "dft", "known_error": "Magnets with a gap are untested, and on ten faces of other crystals ionisation energies were on average 0.8 eV too low in r²SCAN and 0.4 eV off in HSE06, and up to 1.7 and 1.1 too low."}, "notes": ["The slab was started in the crystal's magnetic order, and no other was tried at the face.", "Layers, chains or molecules can stay where the learned potential left them, with forces under the limit, so the outer atoms' moves are unsure.", "The moments are sizes, for each element's outermost atoms, however deep those lie. Each is within a sphere whose radius is about 0.4 of its atom's shortest bond, so a change in that bond at the face changes the value by that alone.", "The cut isn't flat, but goes round some atoms.", "The cut breaks only hydrogen bonds, 8.5 H···O (1.67 to 1.85 Å) per nm², for the two new faces together.", "The slab's atoms weren't shaken in DFT, so any distortion that orders the orbitals at the face may have been missed. In our tests with a U on six faces whose ions have a choice of orbitals, shaking lowered two surface energies, by 12 and 23%.", "The slab is bare and stoichiometric. A learned potential (PET-OMat) chose its cut and starting positions, from which r²SCAN+rVV10 relaxed it, with its middle held. A reconstruction may have been missed.", "The remaining notes are on the crystal's structure and ground state.", "Without a U, the gap in r²SCAN+rVV10 of a compound with moments on an open d shell can be several times too narrow.", "r²SCAN+rVV10 can choose the wrong magnetic order, or give one to a crystal that really has none."], "caution": "The crystal's structure or ground state is in some doubt; see the notes after the results.", "values": {"surface_energy_J_per_m2": 0.22, "ionisation_energy_eV": 5.48, "electron_affinity_eV": 4.99, "ionisation_energy_hse06_eV": 6.79, "electron_affinity_hse06_eV": 4.65, "gap_at_face_eV": 0.49, "tensile_surface_stress_averaged_over_directions_N_per_m": 0.4, "outer_atoms_move_out_from_slab_middle_A": {"O": -0.08}, "moment_within_spheres_of_topmost_atoms_μB": {"Mn": 4.18}, "their_moment_within_spheres_in_the_crystal_μB": {"Mn": 4.17}}, "structure": {"cell": {"a": 6.214, "b": 7.186, "c": 7.881, "alpha": 71.02, "beta": 74.94, "gamma": 69.89}, "sites": [["Mn", "1a", 0, 0, 0], ["C", "2i", 0.1387, 0.7059, 0.3706], ["C", "2i", 0.208, 0.1317, 0.555], ["O", "2i", 0.1432, 0.1863, 0.069], ["O", "2i", 0.3572, 0.7915, 0.9362], ["O", "2i", 0.3315, 0.4672, 0.8327], ["N", "2i", 0.0473, 0.1672, 0.7042], ["N", "2i", 0.0989, 0.6667, 0.5517], ["N", "2i", 0.1232, 0.2295, 0.3997], ["N", "2i", 0.4294, 0.0067, 0.5737], ["H", "2i", 0.1466, 0.1966, 0.1912], ["H", "2i", 0.1893, 0.304, 0.9783], ["H", "2i", 0.3049, 0.6398, 0.2959], ["H", "2i", 0.2541, 0.5312, 0.7219], ["H", "2i", 0.3211, 0.5833, 0.8764], ["H", "2i", 0.4703, 0.7364, 0.0187], ["H", "2i", 0.4307, 0.8609, 0.8162]], "relaxed_in": "r²SCAN+rVV10", "starting_structure": "a measured one from the Crystallography Open Database", "slab": {"atoms": 99, "thickness_A": 19.5, "surface_cell": {"a": 6.21, "b": 7.88, "gamma": 105.1}}}, "ground_state": {"method": "r²SCAN+rVV10", "program": "dft", "energy_above_hull_meV_per_atom": 185, "magnetic_order": "ferromagnetic", "kind_of_order_is_decided_in_this_method": false}, "notes_on_the_results": {"notes": ["The remaining notes are on the crystal's structure and ground state.", "The magnetic order is undecided, since the lowest states are too close to rank with confidence.", "The gap depends on the order: in r²SCAN+rVV10 and on the same k-points, another state, with opposed spins and no net moment, has a gap that is 0.08 eV wider.", "With one of its ions in another spin state, the crystal lies lower than in the state to which the values belong."]}, "run_times": {"this_property": ["The learned potential PET-OMat, first guess at the structure, which DFT may not use (33 atoms): 21 s on 4 vCPUs (AMD EPYC).", "The learned potential PET-OMat, screening and relaxations of candidate slabs, 5 runs: from 9 s (at most 96 atoms) to 26 min (at most 200 atoms, 10 faces) on 16 vCPUs (AMD EPYC), summing to 44 min.", "r²SCAN+rVV10 relaxation in a fixed cell, 8 runs (spin-polarised, cell with vacuum): from 81 s (66 atoms, 12 k-points, 11 steps) to 4.0 min (165 atoms, 9 k-points, 10 steps) on 16 vCPUs (AMD EPYC), summing to 19 min.", "r²SCAN+rVV10 single point, 15 runs (spin-polarised): from 18 s (33 atoms, 112 k-points) to 1.9 min (165 atoms, 12 k-points, cell with vacuum) on 16 vCPUs (AMD EPYC), summing to 13 min.", "r²SCAN+rVV10 single point with band energies, 6 runs (spin-polarised): from 8 s (33 atoms, 24 k-points, bands at 1 k-point) to 3.6 min (165 atoms, 12 k-points, bands at 17 k-points, cell with vacuum) on 16 vCPUs (AMD EPYC), summing to 12 min.", "HSE06 single point with band energies (33 atoms, 24 k-points, bands at 5 k-points, spin-polarised): 44 s on 16 vCPUs (AMD EPYC).", "HSE06 single point, 4 runs (spin-polarised, cell with vacuum): from 2.5 min to 3.6 min (both of those: 99 atoms, 4 k-points) on 16 vCPUs (AMD EPYC), summing to 12 min.", "Together these used 27 vCPU-hours.", "These runs were for 4 cuts of its faces together."]}}